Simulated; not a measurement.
{"formula": "Hf3N4", "space_group": "I-43d", "property": "formation and cohesive energy", "units": {"formation energy": "eV per atom", "cohesive energy": "eV per atom"}, "notes": ["The measured volume is a single paper's, mostly at room temperature, and other papers' can differ from it by 1 or 2%.", "These energies are for 0 K, without zero-point motion, and without spin–orbit coupling unless their method names it.", "The starting structure is a measured one from the Crystallography Open Database, with 14 atoms in the primitive cell.", "A method without structure_from relaxed the crystal itself. Its time sums all of its runs on this crystal, with any search of magnetic orders. A method with structure_from starts from that ground state, whose runs its time leaves out, and so does one with relaxed_again_from, which then relaxes the crystal by its own method. Runs on elements and free atoms, which many crystals share, are mostly left out too. Machines differ, so like runs' times can differ severalfold. K-points are counted before symmetry."], "notes_on_several_methods": [{"methods": ["r²SCAN", "r²SCAN+rVV10", "r²SCAN+rVV10, corrected for spin–orbit coupling", "r²SCAN, corrected for spin–orbit coupling"], "note": "In tests, the formation energies of hafnium's oxides and nitrides differed by up to 0.07 eV per atom between programs that used the same functional."}], "calculated": {"the local density approximation": [{"method": "LDA", "program": "our DFT code", "notes": ["Its PAW files were made for PBE, and in tests two programs' LDA formation energies typically differed by 0.01 eV per atom, and by 0.02 in oxides."], "values": {"formation energy": -1.946}, "volume_above_measured_percent": -4.6, "vCPU_hours": 0.041, "longest_run": "Our DFT code, LDA single point with band energies (14 atoms, 4×4×4 k-mesh, bands at 29 k-points): 10 s on 4 vCPUs (Intel Xeon)"}], "GGAs": [{"method": "AM05", "program": "VASP 6.6.1", "notes": ["H₂ and N₂ may have been run in smaller boxes in this functional, which moves their energies by about 4 and 3 meV per atom."], "values": {"formation energy": -1.62}, "volume_above_measured_percent": -2.6}, {"method": "BLYP", "program": "our DFT code", "values": {"formation energy": -1.444}, "volume_above_measured_percent": 7.0, "vCPU_hours": 0.044, "longest_run": "Our DFT code, BLYP single point with band energies (14 atoms, 4×4×4 k-mesh, bands at 32 k-points): 11 s on 4 vCPUs (Intel Xeon)"}, {"method": "PBE", "program": "our DFT code", "values": {"formation energy": -1.506}, "volume_above_measured_percent": 1.6, "vCPU_hours": 0.042, "longest_run": "Our DFT code, PBE single point with band energies (14 atoms, 4×4×4 k-mesh, bands at 32 k-points): 10 s on 4 vCPUs (Intel Xeon)"}, {"method": "PBEsol", "program": "our DFT code", "values": {"formation energy": -1.713}, "volume_above_measured_percent": -2.2, "vCPU_hours": 0.042, "longest_run": "Our DFT code, PBEsol relaxation (14 atoms, 5×5×5 k-mesh, 7 steps): 10 s on 4 vCPUs (Intel Xeon)"}, {"method": "revPBE", "program": "our DFT code", "values": {"formation energy": -1.341}, "volume_above_measured_percent": 3.2, "vCPU_hours": 0.043, "longest_run": "Our DFT code, revPBE single point (14 atoms, 7×7×7 k-mesh): 9 s on 4 vCPUs (Intel Xeon)"}, {"method": "RPBE", "program": "our DFT code", "values": {"formation energy": -1.313}, "volume_above_measured_percent": 3.9, "vCPU_hours": 0.042, "longest_run": "Our DFT code, RPBE single point (14 atoms, 7×7×7 k-mesh): 10 s on 4 vCPUs (Intel Xeon)"}], "GGAs with dispersion forces": [{"method": "BEEF-vdW", "program": "VASP 6.6.1", "values": {"formation energy": -1.477}, "volume_above_measured_percent": 1.7}, {"method": "optB86b-vdW", "program": "VASP 6.6.1", "values": {"formation energy": -1.79}, "volume_above_measured_percent": -0.7}, {"method": "optB88-vdW", "program": "VASP 6.6.1", "values": {"formation energy": -1.788}, "volume_above_measured_percent": 0.8}, {"method": "PBE+D3", "program": "our DFT code", "values": {"formation energy": -1.662}, "volume_above_measured_percent": -1.0, "vCPU_hours": 0.046, "longest_run": "Our DFT code, PBE+D3 single point with band energies (14 atoms, 4×4×4 k-mesh, bands at 32 k-points): 11 s on 4 vCPUs (Intel Xeon)"}, {"method": "rev-vdW-DF2", "program": "VASP 6.6.1", "values": {"formation energy": -1.758}, "volume_above_measured_percent": -0.6}, {"method": "revPBE+D3", "program": "our DFT code", "values": {"formation energy": -1.648}, "volume_above_measured_percent": -1.5, "vCPU_hours": 0.046, "longest_run": "Our DFT code, revPBE+D3 single point with band energies (14 atoms, 4×4×4 k-mesh, bands at 32 k-points): 11 s on 4 vCPUs (Intel Xeon)"}, {"method": "rVV10", "program": "VASP 6.6.1", "values": {"formation energy": -1.608}, "volume_above_measured_percent": 3.8}, {"method": "vdW-DF-cx", "program": "VASP 6.6.1", "values": {"formation energy": -1.8}, "volume_above_measured_percent": -1.7}, {"method": "vdW-DF2", "program": "VASP 6.6.1", "values": {"formation energy": -1.535}, "volume_above_measured_percent": 9.3}, {"method": "vdW-DF3-opt2", "program": "VASP 6.6.1", "values": {"formation energy": -1.797}, "volume_above_measured_percent": -1.0}], "meta-GGAs": [{"method": "LAK", "program": "VASP 6.6.1", "values": {"formation energy": -1.677}, "volume_above_measured_percent": 2.4}, {"method": "MS2", "program": "VASP 6.6.1", "values": {"formation energy": -1.637}, "volume_above_measured_percent": -2.0}, {"method": "OFR2", "program": "VASP 6.6.1", "notes": ["In our tests this functional took one or more elements, which it isn't run on, to energies that seem too low by over 0.1 eV per atom. A compound could do the same."], "values": {"formation energy": -1.76}, "volume_above_measured_percent": -1.4}, {"method": "revTPSS", "program": "VASP 6.6.1", "notes": ["In our tests this functional took one or more elements, which it isn't run on, to energies that seem too low by over 0.1 eV per atom. A compound could do the same."], "values": {"formation energy": -1.68}, "volume_above_measured_percent": -1.0}, {"method": "r²SCAN", "program": "our DFT code", "values": {"formation energy": -1.788, "cohesive energy": 7.25}, "volume_above_measured_percent": 0.3, "vCPU_hours": 0.053, "longest_run": "Our DFT code, r²SCAN single point with band energies (14 atoms, 4×4×4 k-mesh, bands at 32 k-points): 12 s on 4 vCPUs (Intel Xeon)"}, {"method": "r²SCAN", "program": "VASP 6.6.1", "values": {"formation energy": -1.819, "cohesive energy": 7.3}, "volume_above_measured_percent": -0.2}, {"method": "r²SCAN+D3", "program": "our DFT code", "values": {"formation energy": -1.864}, "volume_above_measured_percent": -0.8, "vCPU_hours": 0.05, "longest_run": "Our DFT code, r²SCAN+D3 single point (14 atoms, 7×7×7 k-mesh): 11 s on 4 vCPUs (Intel Xeon)"}, {"method": "r²SCAN+D4", "program": "our DFT code", "values": {"formation energy": -1.863}, "volume_above_measured_percent": -0.4, "vCPU_hours": 0.047, "longest_run": "Our DFT code, r²SCAN+D4 single point with band energies (14 atoms, 4×4×4 k-mesh, bands at 32 k-points): 10 s on 4 vCPUs (AMD EPYC)"}, {"method": "r²SCAN+rVV10", "program": "our DFT code", "values": {"formation energy": -1.884, "cohesive energy": 7.49}, "volume_above_measured_percent": -0.7, "vCPU_hours": 0.063, "longest_run": "Our DFT code, r²SCAN+rVV10 single point with band energies (14 atoms, 4×4×4 k-mesh, bands at 32 k-points): 14 s on 4 vCPUs (Intel Xeon)"}, {"method": "SCAN", "program": "VASP 6.6.1", "values": {"formation energy": -1.746}, "volume_above_measured_percent": -1.3}, {"method": "r²SCAN+rVV10, corrected for spin–orbit coupling", "program": "our DFT code", "structure_from": "r²SCAN+rVV10", "spin_orbit_shift_from": {"formation energy": "r²SCAN+rVV10+SOC in our DFT code"}, "values": {"formation energy": -1.88}, "vCPU_hours": 0.13, "longest_run": "Our DFT code, r²SCAN+rVV10+SOC single point with band energies (14 atoms, 4×4×4 k-mesh, bands at 6 k-points): 15 s on 16 vCPUs (Intel Xeon)"}, {"method": "r²SCAN, corrected for spin–orbit coupling", "program": "our DFT code", "structure_from": "r²SCAN", "spin_orbit_shift_from": {"formation energy": "r²SCAN+SOC in our DFT code"}, "values": {"formation energy": -1.784}, "vCPU_hours": 0.077, "longest_run": "Our DFT code, r²SCAN+SOC single point with band energies (14 atoms, 4×4×4 k-mesh, bands at 6 k-points): 17 s on 4 vCPUs (AMD EPYC)"}], "hybrid functionals": [{"method": "B3LYP", "program": "our DFT code", "values": {"formation energy": -1.599}, "volume_above_measured_percent": 4.1, "vCPU_hours": 0.64, "longest_run": "Our DFT code, B3LYP relaxation (14 atoms, 32 k-points, 6 steps): 76 s on 16 vCPUs (Intel Xeon)"}, {"method": "HSE06", "program": "our DFT code", "values": {"formation energy": -1.65}, "volume_above_measured_percent": -0.2, "vCPU_hours": 0.83, "longest_run": "Our DFT code, HSE06 single point with band energies (14 atoms, 5×5×5 k-mesh, bands at 1 k-point): 86 s on 16 vCPUs (AMD EPYC)"}, {"method": "HSE06+D3", "program": "our DFT code", "values": {"formation energy": -1.824}, "volume_above_measured_percent": -3.4, "vCPU_hours": 0.53, "longest_run": "Our DFT code, HSE06 single point with band energies (14 atoms, 5×5×5 k-mesh, bands at 1 k-point): 58 s on 16 vCPUs (Intel Xeon)"}, {"method": "HSEsol", "program": "our DFT code", "values": {"formation energy": -1.801}, "volume_above_measured_percent": -2.7, "vCPU_hours": 0.46, "longest_run": "Our DFT code, HSEsol relaxation (14 atoms, 32 k-points, 5 steps): 59 s on 16 vCPUs (AMD EPYC)"}, {"method": "PBE0", "program": "our DFT code", "values": {"formation energy": -1.655}, "volume_above_measured_percent": -0.2, "vCPU_hours": 0.41, "longest_run": "Our DFT code, PBE0 single point with band energies (14 atoms, 5×5×5 k-mesh, bands at 1 k-point): 47 s on 16 vCPUs (AMD EPYC)"}, {"method": "r²SCAN0", "program": "our DFT code", "values": {"formation energy": -1.837}, "volume_above_measured_percent": -0.5, "vCPU_hours": 0.63, "longest_run": "Our DFT code, r²SCAN0 relaxation (14 atoms, 32 k-points, 5 steps): 72 s on 16 vCPUs (Intel Xeon)"}, {"method": "r²SCANh", "program": "our DFT code", "values": {"formation energy": -1.808}, "volume_above_measured_percent": 0.0, "vCPU_hours": 0.72, "longest_run": "Our DFT code, r²SCANh relaxation (14 atoms, 32 k-points, 5 steps): 1.7 min on 16 vCPUs (Intel Xeon)"}, {"method": "HSE06, corrected for spin–orbit coupling", "program": "our DFT code", "structure_from": "HSE06", "spin_orbit_shift_from": {"formation energy": "r²SCAN+SOC in our DFT code"}, "values": {"formation energy": -1.646}, "vCPU_hours": 0.61, "longest_run": "Our DFT code, HSE06+SOC single point with band energies (14 atoms, 3×3×3 k-mesh, bands at 1 k-point): 2.1 min on 16 vCPUs (AMD EPYC)"}]}}